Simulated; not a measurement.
{"formula": "C13H6Br2ClN2O3Re", "space_group": "P-1", "property": "orbital make-up of the electronic states", "method": {"name": "r²SCAN+rVV10, with Löwdin's projections of the states", "program": "our DFT code", "known_error": "In our tests on 61 crystals, our DFT code and VASP agreed within 0.05 eV on a centre and 1 point on a share nine times in ten, but another choice of orbitals often changes a share by 10 to 60% of itself, and typically moves a centre by 0.1 eV, or by 0.3 for an early metal's d and 0.7 for a metal's p."}, "notes": ["Our DFT code projects the states on free atoms' orbitals, made orthogonal by Löwdin's method, and our own script averages over energy, so counts and shares are approximate.", "A shell's centre is the mean energy of the middle 80% of its filled states, over all its element's atoms, and its marks are the means around their 10% and 90% points. Its count includes its share of the bonds, so a formally empty shell has one too.", "Energies are from the valence-band top, and states are counted down to −12 eV. A shell may have gaps between its marks, so its centre is a mean and needn't be a level. Weight in a distant band can pull a mark far out, and the centre too.", "The shares of the highest filled and the lowest empty state are means over any states that are degenerate with them. Those within 0.3 eV can differ, since a flatter band nearby can outweigh that state.", "The rest of the states lies in shells that aren't named, such as most elements' outer s, or in no orbital, as between the atoms. Most metals' empty p shells aren't projected on, so their neighbours' counts and shares take in part of that weight.", "These states are calculated without spin–orbit coupling, which would split Br 4p and Re 5d.", "The remaining notes are on the crystal's structure and ground state.", "In a crystal of molecules, the gap in r²SCAN+rVV10 was typically 35 to 45% narrower than by G₀W₀ in our tests."], "caution": "Some of these results are doubtful; see the notes after them.", "values": {"filled_shells": {"Re 5d": {"electrons_per_atom": 5.7, "centre_eV": -2.23, "lower_mark_eV": -7.2, "upper_mark_eV": -0.1}, "C 2p": {"electrons_per_atom": 2.5, "centre_eV": -5.51, "lower_mark_eV": -9.6, "upper_mark_eV": -1.8}, "O 2p": {"electrons_per_atom": 4.4, "centre_eV": -5.71, "lower_mark_eV": -8.4, "upper_mark_eV": -2.3}, "N 2p": {"electrons_per_atom": 3.4, "centre_eV": -5.35, "lower_mark_eV": -9.8, "upper_mark_eV": -2.6}, "H 1s": {"electrons_per_atom": 0.7, "centre_eV": -6.41, "lower_mark_eV": -10.2, "upper_mark_eV": -3.8}, "Br 4p": {"electrons_per_atom": 5.0, "centre_eV": -2.68, "lower_mark_eV": -5.9, "upper_mark_eV": -1.3}, "Cl 3p": {"electrons_per_atom": 5.6, "centre_eV": -1.72, "lower_mark_eV": -2.9, "upper_mark_eV": -0.3}}, "shares_within_0.3_eV_of_the_valence_band_top_percent": {"Re 5d": 45, "Cl 3p": 21, "O 2p": 17, "C 2p": 14, "Br 4p": 1, "N 2p": 1, "the rest": 2}, "shares_within_0.3_eV_of_the_conduction_band_bottom_percent": {"C 2p": 67, "N 2p": 22, "Br 4p": 4, "O 2p": 2, "Cl 3p": 1, "Re 5d": 1, "the rest": 4}, "shares_of_the_highest_filled_state_percent": {"Re 5d": 43, "Cl 3p": 23, "O 2p": 17, "C 2p": 13, "Br 4p": 1, "N 2p": 1, "the rest": 2}, "shares_of_the_lowest_empty_state_percent": {"C 2p": 68, "N 2p": 20, "Br 4p": 5, "O 2p": 2, "Cl 3p": 1, "Re 5d": 1, "the rest": 4}}, "structure": {"cell": {"a": 7.907, "b": 9.364, "c": 11.431, "alpha": 103.54, "beta": 105.93, "gamma": 96.69}, "sites": [["Re", "2i", 0.1936, 0.295, 0.192], ["C", "2i", 0.0249, 0.2779, 0.5896], ["C", "2i", 0.0562, 0.3031, 0.0296], ["C", "2i", 0.0424, 0.54, 0.6782], ["C", "2i", 0.1098, 0.4247, 0.6164], ["C", "2i", 0.1265, 0.7492, 0.374], ["C", "2i", 0.1119, 0.9436, 0.7999], ["C", "2i", 0.1247, 0.6973, 0.7089], ["C", "2i", 0.1902, 0.6306, 0.3142], ["C", "2i", 0.2489, 0.1083, 0.1182], ["C", "2i", 0.2653, 0.9959, 0.7742], ["C", "2i", 0.2762, 0.7446, 0.6783], ["C", "2i", 0.3483, 0.8956, 0.7111], ["C", "2i", 0.3991, 0.3981, 0.1682], ["O", "2i", 0.0272, 0.6905, 0.069], ["O", "2i", 0.2779, -0.007, 0.0741], ["O", "2i", 0.4791, 0.5375, 0.8481], ["N", "2i", 0.0435, 0.7973, 0.7685], ["N", "2i", 0.1066, 0.4888, 0.2878], ["H", "2i", 0.0767, 0.1874, 0.5415], ["H", "2i", 0.0429, 1.0199, 0.8469], ["H", "2i", 0.2275, 0.447, 0.5878], ["H", "2i", 0.3083, 0.6492, 0.2853], ["H", "2i", 0.3403, 0.6659, 0.6287], ["H", "2i", 0.4664, 0.9329, 0.6877], ["Br", "2i", 0.2418, 0.9474, 0.4017], ["Br", "2i", 0.3591, 0.2025, 0.8267], ["Cl", "2i", 0.3529, 0.2951, 0.4137]], "relaxed_in": "r²SCAN+rVV10", "starting_structure": "a measured one from the Crystallography Open Database"}, "ground_state": {"method": "r²SCAN+rVV10", "program": "our DFT code", "energy_above_hull_meV_per_atom": 259, "magnetic_order": "none"}, "notes_on_the_results": {"notes": ["What a shell has below the lowest energy that is counted, as in the 2s bands of N, O and F, is left out, so its count can be short. That limit may run through a band here, so the marks and centres of H 1s may depend on it.", "The remaining notes are on the crystal's structure and ground state.", "Its volume ends 5% smaller than in the measured structure from which it began. The calculation leaves out thermal and zero-point expansion."]}, "run_times": {"this_property": ["Our DFT code, r²SCAN+rVV10 single point with density of states (56 atoms, 36 k-points, 336-point k-mesh for the density of states): 3.3 min on 16 vCPUs (Intel Xeon)."]}}